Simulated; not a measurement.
{"formula": "LaAlGe", "space_group": "I4_1md", "property": "Seebeck coefficient against doping and temperature", "of": {"carriers": "electrons"}, "method": {"name": "Boltzmann equation at a constant relaxation time, on r²SCAN's bands with spin–orbit coupling", "program": "The DFT code and BoltzTraP2 26.3.1", "known_error": "In our tests on six undoped semimetals at 300 K, it had the wrong sign in four, and missed the measured coefficients by 9 to 177 μV/K. In later tests with the DFT code on ScAs and WSi₂, whose bands overlap by over 1 eV, it had the right signs, and missed their small coefficients by up to 7 μV/K. Our only test on a doped crystal whose bands overlap by over 0.1 eV in r²SCAN was Cu₃SbSe₄, which is really a semiconductor, and there it missed measured coefficients by up to 340 μV/K."}, "notes": ["BoltzTraP2 interpolated the bands from 672 k-points that symmetry leaves distinct, and misses further points near the edges by about 4 meV.", "Each mass is that of one parabolic band with as many electrons and the same conductivity or Seebeck coefficient. Those are of the electrons alone, and count the undoped crystal's own among them.", "The values without an axis are for grains of all orientations side by side.", "While one sign of carrier conducts, the coefficient depends on how the relaxation time changes with energy, and not on its length. The second set of values has scattering in proportion to the density of states, which in doped crystals missed measurements by more, nearly always falling short, and sometimes had the wrong sign. Among undoped semimetals it had the measured sign in CoSi, NbP, NbAs, TaAs and ScAs, but on r²SCAN's bands not in Fe₂VAl.", "Doping only moves the Fermi level in the static crystal's bands, which is crude at 10²¹ per cm³. Phonon drag and polarons are left out, and whether the crystal can be so doped or so heated isn't calculated."], "caution": "Some of these results are doubtful; see the notes after them.", "values": {"net_doping_per_cm3": [1e+18, 1e+19, 1e+20, 1e+21], "seebeck_coefficient_microvolt_per_K": {"300 K": [-8, -10, -30, -48], "600 K": [1, -1, -18, -73], "900 K": [-2, -3, -13, -74]}, "seebeck_coefficient_with_scattering_by_density_of_states_microvolt_per_K": {"300 K": [18, 18, 17, -20], "600 K": [13, 13, 12, -14], "900 K": [9, 9, 8, -9]}, "seebeck_coefficient_by_axis_microvolt_per_K": {"a": {"300 K": [-15, -17, -36, -43], "600 K": [-3, -5, -22, -70], "900 K": [-3, -4, -14, -72]}, "c": {"300 K": [13, 11, -11, -63], "600 K": [14, 12, -7, -83], "900 K": [-1, -2, -13, -82]}}, "conductivity_over_relaxation_time_1e18_per_ohm_m_s": {"300 K": [38, 38, 40, 93], "600 K": [54, 54, 55, 92], "900 K": [73, 73, 74, 96]}, "conductivity_over_relaxation_time_by_axis_1e18_per_ohm_m_s": {"a": {"300 K": [43, 43, 47, 110], "600 K": [61, 61, 62, 100], "900 K": [82, 82, 82, 110]}, "c": {"300 K": [28, 28, 27, 68], "600 K": [41, 41, 41, 68], "900 K": [56, 56, 56, 73]}}, "undoped_seebeck_coefficient_microvolt_per_K": {"300 K": -8, "600 K": 1, "900 K": -2}, "undoped_seebeck_coefficient_with_scattering_by_density_of_states_microvolt_per_K": {"300 K": 18, "600 K": 13, "900 K": 9}, "undoped_seebeck_coefficient_by_axis_microvolt_per_K": {"a": {"300 K": -14, "600 K": -3, "900 K": -3}, "c": {"300 K": 14, "600 K": 14, "900 K": -1}}, "undoped_conductivity_over_relaxation_time_1e18_per_ohm_m_s": {"300 K": 38, "600 K": 54, "900 K": 73}, "undoped_conductivity_over_relaxation_time_by_axis_1e18_per_ohm_m_s": {"a": {"300 K": 43, "600 K": 61, "900 K": 82}, "c": {"300 K": 28, "600 K": 41, "900 K": 56}}, "undoped_carriers_of_each_sign_per_cm3": {"300 K": 1e+20, "600 K": 2.1e+20, "900 K": 3.8e+20}, "fermi_level_above_the_conduction_band_bottom_eV": {"300 K": [0.09, 0.09, 0.11, 0.23], "600 K": [0.08, 0.08, 0.1, 0.21], "900 K": [0.08, 0.08, 0.09, 0.2]}, "conductivity_mass_in_electron_masses": {"300 K": [0.16, 0.16, 0.18, 0.31], "600 K": [0.24, 0.24, 0.25, 0.34], "900 K": [0.31, 0.31, 0.32, 0.38]}, "seebeck_mass_in_electron_masses": {"300 K": [1.1, 1.1, 1.2, 1.8], "600 K": [1.5, 1.5, 1.5, 1.7], "900 K": [1.6, 1.6, 1.6, 1.7]}, "highest_power_factor_over_relaxation_time_1e10_W_per_m_K2_s": {"300 K": 22, "600 K": 49, "900 K": 53}, "doping_at_that_power_factor_per_cm3": {"300 K": 8e+20, "600 K": 1e+21, "900 K": 1e+21}, "seebeck_coefficient_at_that_power_factor_microvolt_per_K": {"300 K": -52, "600 K": -73, "900 K": -74}, "overlap_of_these_bands_eV": 0.24}, "structure": {"cell": {"a": 4.377, "c": 14.759}, "sites": [["La", "4a", 0, 0, 0], ["Al", "4a", 0, 0, 0.4167], ["Ge", "4a", 0, 0, 0.5837]], "relaxed_in": "r²SCAN", "starting_structure": "a measured one from the Crystallography Open Database"}, "ground_state": {"method": "r²SCAN", "program": "dft", "energy_above_hull_meV_per_atom": 0, "magnetic_order": "none"}, "notes_on_the_results": {"notes": ["The undoped crystal's own electrons and holes change the coefficient by 10 μV/K or more up to 10²⁰ per cm³ at 300 K, up to 10²¹ at 600 K and up to 10²¹ at 900 K, and the second set's often at heavier doping and lower temperature too. Those values, of which some even have their sign reversed, hang on the overlap, and on giving electrons and holes the same relaxation time. r²SCAN can close a real gap. HSE06 gives these bands no gap.", "The bands have an overlap of 0.24 eV, against an overlap of 0.22 eV without spin–orbit coupling. A narrow gap or an overlap can change much with the method, and these results with it. r²SCAN puts empty f bands too low and filled ones too high, so these results would be unreliable if the narrow f bands of La lay near a band edge, which this calculation doesn't tell.", "Within 0.3 eV of their bottom, the conduction bands have minima at a point near k = (0.39, 0, 0.63) (8 valleys, with one spin), at a point near k = (0.39, 0, 0.63) (8 valleys, with one spin, 0.02 eV higher), at a point near k = (0.29, 0, 0) (4 valleys, 0.10 eV higher), at a point near k = (0.5, 0.06, 0.49) (8 valleys, with one spin, 0.14 eV higher) and further off at other points. Here k is in the reciprocal axes of the conventional cell. Valleys with a barrier of under 15 meV between them count as one. Where the coupling parts the spins, a valley that is named for a point may lie beside it.", "If the real crystal has a gap, even HSE06 may leave it too narrow or closed, since the structure was relaxed without one, which can move the bonds that set it.", "The undoped values hang on the overlap, and the coefficient above all on the assumption that electrons and holes have the same relaxation time. At 300 and 900 K the two sets disagree even in its sign, so the bands alone don't settle it.", "The highest power factor is sought among the dopings of 10¹⁷ to 10²¹ per cm³ that give the coefficient the carriers' own sign, and leave the Fermi level within 0.5 eV of the overlap. At 600 and 900 K it is still rising at one of those limits. At 300, 600 and 900 K its coefficient is under 100 μV/K in size, so the carriers' own conduction of heat would leave a poor thermoelectric."]}, "run_times": {"this_property": ["r²SCAN+SOC single point with band energies, 4 runs (6 atoms, 400 k-points): from 24 s (bands at 38 k-points) to 46 s (bands at 263 k-points) on 16 vCPUs (AMD EPYC), summing to 2.5 min.", "BoltzTraP2, band interpolation and Boltzmann transport (6 atoms, 12 bands, 672 irreducible k-points): 26 s on 4 vCPUs (Intel Xeon).", "BoltzTraP2, band interpolation and search for valleys (6 atoms, 12 bands, 672 irreducible k-points): 22 s on 4 vCPUs (Intel Xeon).", "Together these used 42 vCPU-minutes."]}}